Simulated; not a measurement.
{"formula": "KCdSn", "space_group": "Imm2", "property": "band gap", "method": {"name": "HSE06, without phonons or spin–orbit coupling", "program": "dft", "known_error": "In our tests HSE06 closed several narrow gaps, of up to 0.3 eV, and an optical one of 0.75 eV. A zero can also be false where the real crystal has a lower symmetry."}, "structure": {"cell": {"a": 5.122, "b": 8.3, "c": 8.714}, "sites": [["K", "2a", 0, 0, 0], ["K", "2b", 0, 0.5, 0.0956], ["Cd", "4d", 0, 0.2093, 0.3869], ["Sn", "4d", 0, 0.3171, 0.7169]], "relaxed_in": "r²SCAN", "starting_structure": "a calculated one from the Open Quantum Materials Database"}, "values": {"band_gap_eV": 0.0, "band_gap_with_spin_orbit_eV": null}, "ground_state": {"method": "r²SCAN", "program": "dft", "energy_above_hull_meV_per_atom": 8, "band_gap_eV": 0.0, "band_gap_with_spin_orbit_eV": 0.0, "magnetic_order": "none"}, "notes_on_the_results": {"notes": ["HSE06 with spin–orbit coupling wasn't run, since so plain a metal would have no gap with it either."]}, "run_times": {"this_property": ["HSE06 single point with band energies (6 atoms, 108 k-points, bands at 6 k-points): 26 s on 16 vCPUs (Intel Xeon)."]}}